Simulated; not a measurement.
{"formula": "PuTi2O6", "space_group": "C2/m", "property": "effective masses", "method": {"name": "r²SCAN without spin–orbit coupling or phonons, as the bare bands' conductivity masses, averaged over each edge's carriers at 300 K", "program": "The DFT code and BoltzTraP2 26.3.1", "known_error": "We have no test on magnets or on bands as narrow as its electrons', whose masses depend strongly on the functional, and whose real carriers often hop as small polarons."}, "notes": ["A carrier's mass is the harmonic mean over directions.", "The distance to the next band is the least at one k-point, among the states within 0.1 eV of the edge.", "A density-of-states mass is that of one band with both spins which would hold as many carriers.", "The moments are held in their order, which a real crystal may have lost at 300 K. Another order, even of nearly the same energy, can halve or double a heavy mass.", "In reality an actinide's 5f bands are much changed by spin–orbit coupling and by correlation, which are left out, so the figures for any edge that is made of them are only a rough guide.", "Coordinates of k are in the reciprocal axes of the conventional cell.", "The remaining notes are on the crystal's structure and ground state.", "A partly filled 5f shell has several states in r²SCAN, and a calculation can end in one that is up to 0.1 eV per atom above the lowest, with another gap and another ranking of the magnetic orders.", "r²SCAN puts the filled 5f levels of plutonium too high and the empty ones too low, so the real gap may be much wider than r²SCAN's, as it was by 1.5 to 2 eV in our tests of three dioxides.", "r²SCAN can choose the wrong magnetic order, or give one to a crystal that really has none."], "caution": "Some of these results are doubtful; see the notes after them.", "values": {"electron_mass_mₑ": 7.2, "electron_masses_by_direction_mₑ": {"at 3° from c": 3.4, "along b": 15, "at 3° from the normal to the bc plane": 17}, "electron_density_of_states_mass_mₑ": 9.7, "effective_density_of_conduction_states_at_300_K_per_cm3": 7.6e+20, "conduction_bottom_at": "zone-boundary point k = (0.5, 0.5, −0.5)", "distance_to_the_next_conduction_band_of_its_spin_eV": 0.05, "distance_to_the_conduction_bottom_of_the_other_spin_eV": 0.84, "hole_mass_mₑ": 1.9, "hole_masses_by_direction_mₑ": {"at 11° from c": 0.87, "along b": 3.1, "at 11° from the normal to the bc plane": 8.8}, "hole_density_of_states_mass_mₑ": 2.2, "effective_density_of_valence_states_at_300_K_per_cm3": 8.4e+19, "valence_top_at": "Γ", "distance_to_the_next_valence_band_of_its_spin_eV": 0.26, "distance_to_the_valence_top_of_the_other_spin_eV": 1.53}, "structure": {"cell": {"a": 9.836, "b": 3.751, "c": 6.91, "beta": 119.43}, "sites": [["Pu", "2a", 0, 0, 0], ["Ti", "4i", 0.1775, 0, 0.6121], ["O", "4i", 0.0235, 0, 0.6926], ["O", "4i", 0.2765, 0, 0.4], ["O", "4i", 0.3509, 0, 0.8987]], "relaxed_in": "r²SCAN", "starting_structure": "a calculated one from the Open Quantum Materials Database"}, "ground_state": {"method": "r²SCAN", "program": "dft", "energy_above_hull_meV_per_atom": 0, "magnetic_order": "ferromagnetic"}, "notes_on_the_results": {"notes": ["The gap of these bands, 1.11 eV, is well under HSE06's, 3.04, so their edges may be other states than the real ones, or have other shapes.", "The remaining notes are on the crystal's structure and ground state.", "Learned potentials relaxed some other structures of this formula and put them higher, and DFT didn't calculate them, so one may still be lower.", "The ground state's moments on plutonium are the spins alone, without the orbital moments that spin–orbit coupling brings. The real moments on plutonium, and their order, may be quite different, or they may vanish."]}, "run_times": {"this_property": ["r²SCAN single point with band energies, 6 runs (9 atoms, 400 k-points, spin-polarised): from 26 s (bands at 262 k-points) to 53 s (bands at 307 k-points) on 16 vCPUs (Intel Xeon), summing to 4.2 min.", "BoltzTraP2, band interpolation and Boltzmann transport (9 atoms, 4 bands, 657 irreducible k-points): 10 s on 4 vCPUs (AMD EPYC).", "Together these used 68 vCPU-minutes."]}}